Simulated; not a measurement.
{"formula": "K2SO4", "space_group": "Pnma", "property": "the elastic constants, and the bulk, shear and Young's moduli", "method": {"name": "small strains, starting from the crystal as relaxed in r²SCAN", "program": "VASP 6.6.1", "run_in": "r²SCAN", "as_run": ["VASP strained the relaxed crystal, in r²SCAN."], "in_general": "The cell is strained slightly along each independent direction, its atoms are relaxed, and the elastic constants are read from the stresses, in the ground state's own method and magnetic order. The moduli are Hill's means for a dense polycrystal at 0 K. They say how a perfect crystal gives at first, and nothing of when it yields or breaks. Our DFT code, VASP or ABINIT gives the forces and stresses, and our own scripts fit the constants to them. Outside our DFT code they also relax the atoms, and they correct VASP's stress for its cutoff."}, "notes": ["VASP strained the relaxed crystal, in r²SCAN."], "values": {"bulk_modulus_in_GPa": 34, "shear_modulus_in_GPa": 19, "Young's_modulus_in_GPa": 47}, "structure": {"cell": {"a": 7.452, "b": 5.736, "c": 10.034}, "sites": [["K", "4c", 0.0114, 0.25, 0.2015], ["K", "4c", 0.3294, 0.25, 0.9104], ["S", "4c", 0.2672, 0.25, 0.5798], ["O", "4c", 0.2013, 0.25, 0.44], ["O", "4c", 0.4651, 0.25, 0.5832], ["O", "8d", 0.1978, 0.039, 0.648]], "relaxed_in": "r²SCAN", "starting_structure": "a measured one from the Crystallography Open Database"}, "notes_on_the_results": {"notes": ["Elastic constants in GPa (atoms relaxed under strains of about 1%, x along a and y in the plane of a and b): C₁₁ = 62.7, C₁₂ = 23.4, C₁₃ = 21.7, C₂₂ = 56.2, C₂₃ = 19.8, C₃₃ = 60.6, C₄₄ = 14.0, C₅₅ = 20.9, C₆₆ = 20.6.", "A polycrystal, by Hill's mean: bulk modulus 34.3 GPa, shear modulus 18.5 GPa, Young's modulus 47.1 GPa, Poisson's ratio 0.27."]}, "run_times": {"this_calculation": ["The learned potential PET-OMat, finite-difference Hessian to precondition DFT's relaxation, 7 runs (28 atoms): 10 to 12 s each on 4 vCPUs (Intel Xeon), summing to 78 s.", "VASP, r²SCAN relaxation in a fixed cell for the elastic constants, 7 runs (28 atoms, 54 k-points): from 5.7 min (2 steps) to 31 min (6 steps) on 16 vCPUs, summing to 2.5 h.", "Together these used 40 vCPU-hours."]}}